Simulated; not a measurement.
{"formula": "Tl4MnPu3O12", "space_group": "Im-3m", "property": "band gap", "method": {"name": "HSE06, without phonons or spin–orbit coupling", "program": "dft", "known_error": "We have no test on such magnets, and in our tests on four magnetic dioxides of actinides HSE06 missed the measured gap by 0.3 eV on average."}, "notes": ["Whether the gap is direct is left open, since the calculated cell is nearly 4 copies of a smaller one, whose bands it folds together.", "Spin–orbit coupling, which is left out, may narrow this gap.", "In our tests on 202 insulators with thallium, it took 0.15 eV off the gap in the median, and up to 1.0.", "HSE06 can hold up moments and open a false gap in a compound that is really a metal, as many with one d electron or a mixed valence are.", "HSE06 with spin–orbit coupling isn't set up here for magnets.", "The remaining notes are on the crystal's structure and ground state.", "A partly filled 5f shell has several states in r²SCAN, and a calculation can end in one that is up to 0.1 eV per atom above the lowest, with another gap and another ranking of the magnetic orders.", "r²SCAN puts the filled 5f levels of plutonium too high and the empty ones too low, so the real gap may be much wider than r²SCAN's, as it was by 1.5 to 2 eV in our tests of three dioxides.", "The ground state's two gaps alone don't show whether spin–orbit coupling has inverted the bands.", "r²SCAN can choose the wrong magnetic order, or give one to a crystal that really has none."], "caution": "The crystal's structure or ground state is in some doubt; see the notes after the results.", "values": {"band_gap_eV": 1.56, "gap_type": null, "least_direct_gap_eV": null, "band_gap_with_spin_orbit_eV": null}, "structure": {"cell": {"a": 8.475}, "sites": [["Tl", "8c", 0.25, 0.25, 0.25], ["Mn", "2a", 0, 0, 0], ["Pu", "6b", 0, 0.5, 0.5], ["O", "12d", 0.25, 0, 0.5], ["O", "12e", 0.267, 0, 0]], "relaxed_in": "r²SCAN", "starting_structure": "a calculated one from the Alexandria database"}, "ground_state": {"method": "r²SCAN", "program": "dft", "energy_above_hull_meV_per_atom": 175, "band_gap_eV": 0.38, "band_gap_with_spin_orbit_eV": 0.17, "magnetic_order": "ferromagnetic"}, "notes_on_the_results": {"notes": ["The remaining notes are on the crystal's structure and ground state.", "The ground state's moments on plutonium are the spins alone, without the orbital moments that spin–orbit coupling brings. The real moments on plutonium, and their order, may be quite different, or they may vanish."]}, "run_times": {"this_property": ["HSE06 single point with band energies, 2 runs (20 atoms, 3×3×3 k-mesh, bands at 4 k-points, spin-polarised): 4.7 to 5.7 min each on 16 vCPUs (Intel Xeon).", "PBEsol+U single point, 2 runs (20 atoms, 2×2×2 k-mesh, spin-polarised): 15 to 18 s each on 4 vCPUs (Intel Xeon).", "PBEsol+U search for the lowest filling of the orbitals (20 atoms, 2×2×2 k-mesh, spin-polarised, light settings): 6.2 min on 4 vCPUs (Intel Xeon).", "Together these used 3.2 vCPU-hours."]}}